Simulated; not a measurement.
{"formula": "C5H2N2O6U", "space_group": "C2/c", "property": "band gap", "method": {"name": "HSE06, without phonons or spin–orbit coupling, but for the values that name the coupling", "program": "dft", "known_error": ""}, "notes": ["The change that spin–orbit coupling makes to the gap is from HSE06 made self-consistent with it.", "HSE06's band edges weren't searched for again with the coupling, so its gap with that may really be narrower.", "Coordinates of k are in the reciprocal axes of the conventional cell."], "caution": "The crystal's structure or ground state is in some doubt; see the notes after the results.", "structure": {"cell": {"a": 19.974, "b": 6.759, "c": 13.601, "beta": 123.8}, "sites": [["U", "8f", 0.1308, 0.0913, 0.4955], ["C", "8f", 0.0986, 0.4924, 0.1284], ["C", "8f", 0.1121, 0.387, 0.7885], ["C", "8f", 0.1204, 0.2376, 0.7266], ["C", "8f", 0.1227, 0.4038, 0.9036], ["C", "8f", 0.1343, 0.0244, 0.742], ["O", "8f", 0.0247, 0.0644, 0.4069], ["O", "8f", 0.1143, 0.4246, 0.4321], ["O", "8f", 0.1347, 0.0675, 0.3233], ["O", "8f", 0.1394, 0.2528, 0.9678], ["O", "8f", 0.1435, 0.0592, 0.1672], ["O", "8f", 0.2366, 0.1176, 0.5841], ["N", "8f", 0.0976, 0.4462, 0.2229], ["N", "8f", 0.1121, 0.3159, 0.6276], ["H", "8f", 0.0918, 0.3851, 0.0652], ["H", "8f", 0.0998, 0.3055, 0.2528]], "relaxed_in": "r²SCAN+rVV10", "starting_structure": "a measured one from the Crystallography Open Database"}, "values": {"band_gap_eV": 3.61, "gap_type": "direct", "valence_top_at": "zone-boundary point k = (1, 0, 0)", "conduction_bottom_at": "zone-boundary point k = (1, 0, 0)", "least_direct_gap_eV": 3.61, "band_gap_with_spin_orbit_eV": 3.53, "least_direct_gap_with_spin_orbit_eV": 3.53}, "ground_state": {"method": "r²SCAN+rVV10", "program": "dft", "energy_above_hull_meV_per_atom": 121, "band_gap_eV": 2.28, "band_gap_with_spin_orbit_eV": 2.12, "magnetic_order": "none"}, "notes_on_the_results": {"notes": ["A uranyl group also absorbs light from about 2.5 eV (Skrodzki et al., 2018, Sci. Rep. 8, 11629), by an excitation within the group, which a band gap leaves out.", "The remaining notes are on the crystal's structure and ground state.", "The ground state's band edges weren't searched for again with spin–orbit coupling, so its gap with that may be too wide."]}, "run_times": {"this_property": ["HSE06 single point with band energies (64 atoms, 16 k-points, bands at 3 k-points): 6.5 min on 32 vCPUs (AMD EPYC).", "HSE06 single point with band energies (64 atoms, 9 k-points, bands at 1 k-point): 4.5 min on 16 vCPUs (AMD EPYC).", "HSE06+SOC single point with band energies (64 atoms, 9 k-points, bands at 1 k-point): 19 min on 32 vCPUs (Intel Xeon).", "Together these used 15 vCPU-hours."]}}